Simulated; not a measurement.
{"formula": "Ba2SnBiAs", "space_group": "P2_1/m", "property": "lattice thermal conductivity", "of": {"temperature_K": 300}, "method": {"name": "the phonons' Boltzmann equation with three-phonon, four-phonon and isotope scattering but none by electrons, and wave-like tunnelling between branches, on forces from r²SCAN+rVV10", "program": "The DFT code, phono3py 4.13 and FourPhonon 1.3, with our own scripts for the force constants", "known_error": "In our test of r²SCAN near 300 K on 7 crystals with such strongly damped phonons, it was typically a factor of 1.4 from the measured value, and mostly too low. None of those was a metal or a magnet, or held hydrogen."}, "notes": ["The crystal is taken as perfectly ordered, and any mixing of its elements on one kind of site, as in a solid solution, would usually lower the conductivity, and greatly if their masses differ widely.", "The conductivity is a mean over directions, for the perfect lattice as it is at 0 K, whether or not that survives to this temperature.", "The force constants were fitted to the forces in 142 randomly displaced supercells, without the long-range forces of Born charges, which need a gap.", "The strongest bonds set the cubic forces' share, which says little of a loosely held atom.", "The carriers' medians are weighted by the heat that each mode carries, and that of the free path needn't be the product of the other two. These medians follow whichever modes still carry the heat, so more scattering can raise them.", "The carriers' speed along a direction is only its part that way, and the figures that name no direction are of the mean.", "Branches are counted from the lowest at each wavevector.", "The phonons' mesh has 945 wavevectors, and a listed mode's share of the heat is that of all its equivalent wavevectors together. The modes nearest Γ also stand for the longer waves that the mesh misses, so their shares, and those of the lowest frequencies, depend on the mesh. The four-phonon rates are sampled at random, so the lifetime and share of a mode that is scattered mostly that way can be far off.", "Tunnelling between branches is in the conductivity, and is left out of the shares of the heat and of the medians.", "An element's sites are numbered in the order in which the structure lists them.", "The heat capacity and the diffusivity too are the vibrations' alone.", "The supercells' electrons are smeared by 0.2 eV, which weakens any anomaly that comes from the Fermi surface.", "Wavevectors q are in the reciprocal axes of the conventional cell.", "The vibrations are calculated without spin–orbit coupling, which can shift them with such heavy atoms."], "caution": "Some of these results are doubtful; see the notes after them.", "values": {"conductivity_W_per_m_K": 0.53, "conductivity_by_axis_W_per_m_K": {"a": 0.42, "b": 0.78, "c": 0.38}, "principal_conductivities_W_per_m_K": [0.37, 0.46, 0.78], "isotopically_pure_conductivity_W_per_m_K": 0.54, "conductivity_in_100_nm_grains_W_per_m_K": 0.45, "conductivity_by_axis_within_one_100_nm_grain_W_per_m_K": {"a": 0.34, "b": 0.68, "c": 0.33}, "frequency_below_which_heat_is_carried_in_100_nm_grains_cm-1": {"50%": 26, "90%": 88}, "percent_of_heat_by_the_lowest_three_branches_in_100_nm_grains": 54, "lattice_thermal_diffusivity_mm2_per_s": 0.52, "isochoric_heat_capacity_MJ_per_m3_K": 1.03, "heat_carriers": {"median_free_path_nm": 7.1, "median_speed_km_per_s": 1.2, "median_lifetime_ps": 5.1, "percent_of_heat_capacity_that_carries_half_the_heat": 1.7}, "heat_carriers_along_the_best_direction": {"median_speed_km_per_s": 1.0, "median_lifetime_ps": 4.2, "percent_of_heat_capacity_that_carries_half_the_heat": 1.6}, "heat_carriers_along_the_worst_direction": {"median_speed_km_per_s": 0.82, "median_lifetime_ps": 6.5, "percent_of_heat_capacity_that_carries_half_the_heat": 0.64}, "frequency_below_which_heat_is_carried_cm-1": {"50%": 20, "90%": 81}, "percent_of_heat_by_frequency_cm-1": {"0 to 20": 49, "20 to 40": 17, "40 to 60": 12, "60 to 80": 11, "80 to 100": 5, "100 to 120": 3, "over 120": 3}, "percent_of_heat_by_branch": {"1": 26, "2": 23, "3": 13, "4": 3, "5": 1, "6": 2, "7 to 30": 32}, "modes_that_carry_the_most_heat": [{"branch": 1, "at": "q = (1/9, 0, 0)", "equivalent_wavevectors": 2, "frequency_cm-1": 6, "speed_km_per_s": 1.3, "lifetime_ps": 170, "percent_of_heat": 2.7}, {"branch": 1, "at": "q = (0, 1/15, 1/7)", "equivalent_wavevectors": 4, "frequency_cm-1": 6, "speed_km_per_s": 1.7, "lifetime_ps": 56, "percent_of_heat": 2.7}, {"branch": 2, "at": "q = (0, 1/15, 0)", "equivalent_wavevectors": 2, "frequency_cm-1": 6, "speed_km_per_s": 1.5, "lifetime_ps": 120, "percent_of_heat": 2.6}, {"branch": 2, "at": "q = (0, 0, 1/7)", "equivalent_wavevectors": 2, "frequency_cm-1": 4, "speed_km_per_s": 1.8, "lifetime_ps": 82, "percent_of_heat": 2.4}, {"branch": 3, "at": "q = (0, 1/15, 0)", "equivalent_wavevectors": 2, "frequency_cm-1": 14, "speed_km_per_s": 2.8, "lifetime_ps": 26, "percent_of_heat": 2.0}, {"branch": 1, "at": "q = (1/9, 0, −1/7)", "equivalent_wavevectors": 2, "frequency_cm-1": 2, "speed_km_per_s": 1.5, "lifetime_ps": 67, "percent_of_heat": 1.4}, {"branch": 1, "at": "q = (0, 0, 1/7)", "equivalent_wavevectors": 2, "frequency_cm-1": 3, "speed_km_per_s": 1.3, "lifetime_ps": 93, "percent_of_heat": 1.4}, {"branch": 3, "at": "q = (1/9, 1/15, 0)", "equivalent_wavevectors": 4, "frequency_cm-1": 18, "speed_km_per_s": 2.6, "lifetime_ps": 12, "percent_of_heat": 1.3}], "heat_capacity_weighted_anharmonic_linewidth_percent_of_frequency": 4.8, "that_linewidth_without_four_phonon_scattering_percent": 3.0, "cubic_forces_at_classical_thermal_displacements_percent_of_harmonic": 22, "four_phonon_percent_of_heat_carrying_phonons_scattering": 20, "tunnelling_percent_of_conductivity": 18}, "structure": {"cell": {"a": 7.951, "b": 4.71, "c": 11.058, "beta": 108.49}, "sites": [["Ba", "2e", 0.2306, 0.25, 0.3913], ["Ba", "2e", 0.2279, 0.25, 0.9854], ["Sn", "2e", 0.4975, 0.25, 0.7979], ["Bi", "2e", 0.7038, 0.25, 0.3453], ["As", "2e", 0.8333, 0.25, 0.8153]], "relaxed_in": "r²SCAN+rVV10", "starting_structure": "a calculated one from the Alexandria database"}, "ground_state": {"method": "r²SCAN+rVV10", "program": "dft", "energy_above_hull_meV_per_atom": 51, "magnetic_order": "none"}, "notes_on_the_results": {"notes": ["The direction of the lowest principal value lies 21° from c.", "In r²SCAN+rVV10 the crystal has no gap, or one of under 0.1 eV. Heat that electrons carry, which is most of a good metal's, is left out, and so is their scattering of phonons. In our test, InAs, InSb and black phosphorus, whose calculated gaps are under 0.1 eV, came within 13% of their measured conductivities. Cu, TiC and θ-TaN came within 15% of the lattice's part in published calculations that have that scattering, but W was 4 times as high. Al was about 2 to 3.5 times as high as published even without it. TiN, HfN, TaC and NbC, which were checked for their high values, were 4 to 9 times as high as published lattice parts.", "The conductivity would be 35% higher without four-phonon scattering, and 3% lower in the relaxation-time approximation.", "Our own correction for the longest sound waves, which phono3py's mesh samples poorly, gives 9% of the conductivity.", "The grains' walls are taken to scatter every phonon. The conductivity in grains includes 0.09 W/(m K) of tunnelling, which was calculated again with the walls' scattering added to the modes' widths. The values by axis within one grain include tunnelling.", "Tunnelling isn't calculated again for the mean values without four-phonon scattering and with one isotope of each element, but is held at 0.09 W/(m K).", "By the fitted force constants, the lowest optical mode at Γ is 32 cm⁻¹, moving the atoms mostly along a, with 79% of its kinetic energy on Ba (76% on Ba1) and 17% on Bi; and the lowest mode of the waves that double the cell, at q = (0, 0, 1/2), is 7 cm⁻¹, moving the atoms mostly along b, with 37% of its kinetic energy on Ba (20% on Ba1 and 17% on Ba2), 32% on Bi, 19% on Sn and 11% on As. Under 40 cm⁻¹ the fit can be off by tens of cm⁻¹, and can hide a weak instability. A mode can be low because its atoms are heavy, so these shares needn't show which atom is held most loosely.", "At 300 K its phonons are strongly damped. Heat then also shifts their frequencies, which is left out, and can change the value by a third or more.", "In its harmonic spectrum, by frozen waves, a mode at Γ or on the zone's boundary is too soft, beside the calculation's noise, to be sure of its frequency or that it's real.", "The remaining notes are on the crystal's structure and ground state.", "The ground state's bands, in r²SCAN+rVV10, touch or overlap only slightly, and that functional can close a real gap."]}, "run_times": {"this_property": ["Drawing of randomly displaced supercells: 1 s on 4 vCPUs (Intel Xeon).", "r²SCAN+rVV10 single point, 146 runs: from 11 s (40 atoms, 2×2×2 k-mesh) to 2.2 min (40 atoms, 18 k-points) on 16 vCPUs, summing to 83 min.", "phono3py and FourPhonon, phonon Boltzmann transport with three-phonon scattering and randomly sampled four-phonon processes, after a fit of force constants to given forces (10 atoms, 945 three-phonon q-points): 6.8 min on 16 vCPUs (AMD EPYC).", "Together these used 24 vCPU-hours."]}}